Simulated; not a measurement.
{"formula": "Sr6HfO8", "space_group": "Fm-3m", "property": "relaxed structure and formation energy", "method": {"name": "r²SCAN", "program": "dft", "known_error": "On oxides and halides in our tests, it missed measured formation enthalpies by 0.07 eV per atom and volumes by 1% on average. Its competing phases and elements may have used one too. Put on one zero, their energies agreed within 0.13 meV per atom in nine of ten, but about one magnetic run in fifty ended in another state."}, "notes": ["A learned potential took the relaxation's first steps, and DFT finished it. No distortion of lower symmetry was looked for, except any that an order of spins or orbitals brings, so the crystal may be unstable against one.", "The values with spin–orbit coupling rest on a further run, with no atom moved. All the others leave it out.", "The hull is built from a list of measured and predicted phases of these elements, in the same method. Most of those were relaxed by a learned potential and then loosely by DFT, which in a few left the potential's cell as it was.", "In our tests the cohesive energies of 22 transition metals missed by 0.4 eV per atom on average, and a compound carries its elements' errors in proportion.", "A label such as O1 counts that element's sites, in the structure's order.", "The formation energy is relative to fcc Sr (ferromagnetic in r²SCAN, unlike the real metal; the moments lower that metal by about 8 meV per Sr atom), hcp Hf and O₂ molecules.", "Our list of phases has no other structure of this formula, so none was compared.", "The gap in r²SCAN is typically 20 to 30% too narrow, by our tests."], "values": {"formation_energy_eV_per_atom": -3.177, "energy_above_hull_meV_per_atom": 24, "cohesive_energy_eV_per_atom": 5.83, "band_gap_eV": 4.14, "gap_is_direct": true, "least_direct_gap_eV": 4.14, "density_g_per_cm3": 5.31, "volume_Å3_per_atom": 17.34, "magnetic_order": "none", "formation_energy_with_spin_orbit_eV_per_atom": -3.176, "band_gap_with_spin_orbit_eV": 4.11, "least_direct_gap_with_spin_orbit_eV": 4.11, "dimensions_of_bonding": 3, "is_polar": false, "nearest_neighbours_Å": {"Hf–O": 2.13, "Sr–O": 2.53}, "neighbours": {"Sr": "6 O (2 at 2.53 and 4 at 2.57 Å) [SrO₆ octahedron, angles 72 to 108°]", "Hf": "6 O at 2.13 Å [HfO₆ octahedron]", "O1": "6 Sr at 2.53 Å", "O2": "1 Hf at 2.13 Å and 4 Sr at 2.57 Å"}, "shortest_distances_of_other_pairs_Å": {"Sr–Sr": 3.58, "Sr–Hf": 3.58}, "lowest_mixture_of_other_formulas": [{"formula": "SrO", "space_group": "Fm-3m", "share_of_atoms": 0.667, "formation_energy_eV_per_atom": -2.976, "structure_is_from": "the Materials Project"}, {"formula": "SrHfO3", "space_group": "Pnma", "share_of_atoms": 0.333, "formation_energy_eV_per_atom": -3.652, "structure_is_from": "the Materials Project"}], "energy_above_that_mixture_meV_per_atom": 24}, "structure": {"cell": {"a": 10.132}, "sites": [["Sr", "24d", 0, 0.25, 0.25], ["Hf", "4a", 0, 0, 0], ["O", "8c", 0.25, 0.25, 0.25], ["O", "24e", 0.2098, 0, 0]], "relaxed_in": "r²SCAN", "before_relaxation": {"source": "a calculated one, made by putting other elements into a structure from the Materials Project or the Crystallography Open Database and relaxing it with the learned potential PET-OMat", "space_group": "Fm-3m", "cell": {"a": 10.212}, "sites": [["Sr", "24d", 0, 0.25, 0.25], ["Hf", "4a", 0, 0, 0], ["O", "8c", 0.25, 0.25, 0.25], ["O", "24e", 0.2093, 0, 0]]}}, "notes_on_the_results": {"notes": ["Through its 6 O, Sr shares edges with 8 Sr and 2 Hf, and corners with 6 Sr (Sr–O–Sr 162 to 180°). Through its 6 O, Hf shares edges with 12 Sr.", "The relaxed crystal is itself among the listed phases, one built by analogy.", "No moments survive from a start with parallel spins.", "The band gap is direct, at Γ."]}, "run_times": {"relaxation_and_ground_state": ["The learned potential PET-MAD, first guess at the structure, which DFT may not use (15 atoms): 11 s on 4 vCPUs (Intel Xeon).", "r²SCAN single point, 3 runs (15 atoms): from 7 s (4×4×4 k-mesh, spin-polarised) to 13 s (6×6×6 k-mesh) on 4 vCPUs (AMD EPYC), summing to 27 s.", "r²SCAN relaxation (15 atoms, 4×4×4 k-mesh, 5 steps): 9 s on 4 vCPUs (AMD EPYC).", "r²SCAN single point with band energies, 2 runs (15 atoms, 4×4×4 k-mesh): 11 s (bands at 5 k-points) and 14 s (bands at 20 k-points) on 4 vCPUs (AMD EPYC).", "r²SCAN+SOC single point with band energies (15 atoms, 3×3×3 k-mesh, bands at 7 k-points): 9 s on 16 vCPUs (AMD EPYC).", "Together these used 7.2 vCPU-minutes."]}}